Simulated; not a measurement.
{"fragment": "H2O", "formula": "H2O", "covered_by": "(MeCp)*, 3 in the cell, or 1.7 a nm²", "abbreviations": {"MeCp": "methylcyclopentadienyl, C6H7"}, "face": "Rh(211)", "about": "Part of a network of reactions for the thermal atomic layer deposition of Rh on itself. The slab was cut from the crystal at rev-vdW-DF2's lattice (a = 3.811 Å), and is 8.4 Å thick, with its lowest 50% of atoms held. It has (111) terraces three atoms wide, between (100) steps. In rev-vdW-DF2's tests of this slab with Cl, CO and an adatom, a finer k-mesh than the energies' moved an energy of adsorption by up to 0.02 eV (1.3%), a wider cell (where the site was the same) by 0.006 eV (0.4%), and more held layers by 0.03 eV (1.7%), where the percentages are of those energies' mean size. The clean slab has no moment in rev-vdW-DF2, but r²SCAN+rVV10 has a magnetic state that is 2 meV an atom lower, which isn't used.", "method": "Plane-wave PAW DFT in our DFT code. rev-vdW-DF2 made the structures and vibrations, from starts that learned potentials proposed, and r²SCAN+rVV10, optB88-vdW and RPBE are single points on those structures. optB88-vdW is close kin to rev-vdW-DF2, so their agreement shows little. RPBE has no dispersion, so it binds large fragments too weakly, to the slab and to each other. A star marks what is adsorbed. Energies are electronic, with no zero-point energy unless they say so. PET-MAD ran with D3 dispersion. The slab is Rh120, with its lowest 60 atoms held, in a cell of 1.78 nm² by 25 Å, with a dipole correction. Its k-mesh is 2×2 shifted for structures and 2×2 shifted for energies, which are extrapolated from a Gaussian smearing of 0.2 eV. Each energy had a search for lower electronic states. rev-vdW-DF2's also tested for a magnet, and the other methods have spin only where it found one. In a bond or a structure the slab's atoms are marked (s) and the layer's (l), and z is from the slab's highest atom under the layer alone. Atoms count as bonded within 1.22 times the sum of their covalent radii plus 0.1 Å, and hollows of different stacking aren't told apart. Wavenumbers are with the slab held still, so by the reduced mass the stretch of a bond to one of its atoms is too low, by up to about half where that atom is much the lighter. The layer is held still too, so the stretch of a heavy atom's bond to one of its light atoms can be several times too low. The layer's copies are spectators, and whatever the equation names is added to them. Every structure has that same count, which stay whole on the slab but are arranged anew, and its energy is taken against the layer alone, as its own search arranged it, which needn't be the lowest way. What is added can squeeze the spectators into the rest of a small cell, which can cost more than on a wide face at this coverage. Only a metal atom that is added, bare or in a complex, may bond to spectators, and not if one of its ligands is their like. Any other bond to one counts as another species, and so as another step. Whether such a layer would form, or last at a process's temperature, isn't tested here.", "the_layer_alone_in_rev-vdW-DF2": {"copies_by_their_bonds": {"C to 1 Rh (×5)": 3}}, "known_errors": ["Against 9 binding energies of H, O and small molecules on Ru, Rh and Ir, derived from measurements, the mean absolute error was 0.33 eV (29% of the mean size) in rev-vdW-DF2, 0.49 (43%) in r²SCAN+rVV10, 0.33 (29%) in optB88-vdW and 0.29 (25%) in RPBE. In rev-vdW-DF2, all of them were too strong. RPBE's error is mostly that of NH₃ and two alkanes, which it binds too weakly or not at all. In rev-vdW-DF2, 7 differences between them of over 0.2 eV (0.61 on average) were 25% off, and 100% had the right sign. So rev-vdW-DF2 missed our pass mark (0.2 eV and 25%, with differences under 50% off and 85% right in sign). Trends between faces are barely tested. No measured case had a halogen, a precursor or a large ligand, or was on Mo or a compound.", "That check is of clean faces. Among spectators only two values were checked, water's binding among O on Ru and CO's barrier to burning among O on Rh (with 0.44 of a layer, against the measured 0.5), and the mean absolute error was 0.18 eV (20% of the mean size) in rev-vdW-DF2, 0.33 (37%) in r²SCAN+rVV10, 0.18 (21%) in optB88-vdW and 0.27 (30%) in RPBE. These are too few for a pass.", "A lower arrangement may exist. A fragment that is no step's reactant has seldom had such a start.", "Of 161 random states and tops on covered faces, a search twice as long from another seed found one lower by over 0.1 eV for 29 (18%), by 1.12 eV at most, and only a higher one for 25. It found one for 1 of the 2 that had none.", "In 14 random cases with no spin in the narrower cells, VASP's r²SCAN+rVV10 gave the saddles' heights over their two ends within 0.008 eV of this program's on average (1.0% of their mean size), and 0.04 eV at worst."], "search": "The learned potential PET-MAD relaxed 66 starts, and then 32 changes to the lowest. Another learned potential relaxed the lowest again. DFT relaxed 4 of the proposed structures.", "reaction": "H2O(g) → H2O*", "its_energy_eV": {"covered": {"rev-vdW-DF2": -0.54, "r²SCAN+rVV10": -0.67, "optB88-vdW": -0.56, "RPBE": -0.06, "range": "0.61 eV, 133% of their mean size (0.13 eV without RPBE)", "signs": "agree"}, "clean": {"rev-vdW-DF2": -0.65, "r²SCAN+rVV10": -0.8, "optB88-vdW": -0.65, "RPBE": -0.23}}, "rise_from_the_clean_face_eV": {"rev-vdW-DF2": 0.12, "r²SCAN+rVV10": 0.13, "optB88-vdW": 0.1, "RPBE": 0.17, "range": "0.07 eV, 54% of their mean size (0.03 eV without RPBE)", "signs": "agree"}, "in_rev-vdW-DF2": {"bonded": "O to 1 Rh", "bonded_on_the_clean_face": "O to 1 Rh", "bonds_to_the_slab_Å": {"O1–Rh(s)": [2.35]}, "own_bonds_Å": {"O1–H2": 0.99, "O1–H3": 0.98}, "bader_charge_e": -0.0, "bader_charges_e": {"O1": -1.09, "H2": 0.55, "H3": 0.55}, "work_function_eV": {"the_layer_alone": 4.03, "with_it": 4.03}, "wavenumbers_cm-1": "78 97 177 238 493 622 1533 3256 3512", "to_the_nearest_spectators_Å": ["H2–H(l) 2.27", "H3–H(l) 2.70", "O1–H(l) 3.18"], "structure_Å": "O1 0.00 0.00 1.73; H2 0.71 0.22 1.06; H3 0.06 -0.98 1.81; Rh(s) -1.55 -0.03 -0.04; H(l) 1.60 2.14 1.87; H(l) 2.63 -1.82 1.73; H(l) -1.15 2.86 2.52"}, "notes": ["Some of the clean face's values are from a cell of another width."], "run_times": ["a search for a fragment's layers with the learned potential PET-MAD (250 atoms): 10,582 s on 16 vCPUs (AMD EPYC).", "anneals by molecular dynamics, and relaxations with a learned potential, and not DFT (159 atoms): 96 s on one shared H100.", "relaxations with a learned potential, and not DFT, 2 runs (159 to 162 atoms): 2 s each on one shared H100.", "rev-vdW-DF2 relaxation of a slab in our DFT code, 9 runs (159 to 162 atoms): 344 to 1,196 s each on 16 vCPUs (AMD EPYC, Intel Xeon).", "rev-vdW-DF2 single point on a slab in our DFT code, with a search for lower electronic states, 6 runs (159 to 162 atoms): 113 to 1,054 s each on 16 vCPUs (AMD EPYC, Intel Xeon).", "a search for a fragment's poses with the learned potential PET-MAD (123 atoms): 554 s on 16 vCPUs (Intel Xeon).", "a search for a fragment's poses among spectators with the learned potential PET-MAD (162 atoms): 713 s on 16 vCPUs (AMD EPYC).", "r²SCAN+rVV10 single point on a slab in our DFT code, with a search for lower electronic states, 3 runs (159 to 162 atoms): 270 to 660 s each on 16 vCPUs (AMD EPYC, Intel Xeon).", "optB88-vdW single point on a slab in our DFT code, with a search for lower electronic states, 3 runs (159 to 162 atoms): 91 to 131 s each on 16 vCPUs (AMD EPYC, Intel Xeon).", "RPBE single point on a slab in our DFT code, with a search for lower electronic states, 3 runs (159 to 162 atoms): 86 to 156 s each on 16 vCPUs (AMD EPYC, Intel Xeon).", "rev-vdW-DF2 force constants of an adsorbate by finite differences in our DFT code (162 atoms): 955 s on 16 vCPUs (AMD EPYC)."]}